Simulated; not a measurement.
{"formula": "PdF2", "space_group": "P4_2/mnm", "property": "lattice thermal conductivity", "of": {"temperature_K": 600}, "method": {"name": "the phonons' Boltzmann equation with three-phonon, four-phonon and isotope scattering but none by spins, and wave-like tunnelling between branches, on forces from r²SCAN", "program": "The DFT code, phono3py 4.13 and FourPhonon 1.3, with our own scripts for the force constants", "known_error": "In our tests near 300 K, some in PBEsol, crystals that were too anharmonic for this method or had imaginary modes came out at 0.3 to 4 times the measured value."}, "notes": ["The forces are those of the antiferromagnetic state that was calculated, at 0 K. Heat that the spins carry is left out, and so is their scattering of phonons. That scattering would lower the lattice's part, above all where the spins are disordered. In our test at 300 K, MnF₂, MnO and MnTe, and NiO and Fe₂O₃ with a U, came out at 0.7 to 1.4 times their measured conductivities, but Cr₂O₃ at 3.4 times.", "Wavevectors q are in the reciprocal axes of the conventional cell.", "The remaining notes are on the crystal's structure and ground state.", "r²SCAN can choose the wrong magnetic order, or give one to a crystal that really has none."], "caution": "Some of these results are doubtful; see the notes after them.", "structure": {"cell": {"a": 5.017, "c": 3.348}, "sites": [["Pd", "2a", 0, 0, 0], ["F", "4f", 0.303, 0.303, 0]], "relaxed_in": "r²SCAN", "starting_structure": "a measured one from the Crystallography Open Database"}, "values": {"conductivity_W_per_m_K": null}, "ground_state": {"method": "r²SCAN", "program": "dft", "energy_above_hull_meV_per_atom": 0, "magnetic_order": "antiferromagnetic"}, "notes_on_the_results": {"notes": ["The conductivity isn't settled, since in displacements as large as thermal motion's at 600 K the cubic forces are 33.4% of the harmonic ones, and we trust force constants of the lattice at rest only up to 30%. Its phonons' widths are on average 4.8% of their frequencies. The fitted force constants give no imaginary phonon.", "The solution itself came to 4.68 W/(m K), as a mean over directions. That and the figures below may be far off, and count as no values. In our tests, crystals that were too anharmonic mostly came out at 0.4 to 0.9 times their measured conductivities, but CuI at 4 times. The force constants were fitted to the forces in 108 randomly displaced supercells, with Born charges found by perturbation theory with PBEsol+U, on the crystal as relaxed in that, with a U of 3.5 eV on Pd.", "By direction, the solution came to 3.97 W/(m K) in the plane of a and b, and 6.10 along c.", "The heat capacity is 2.85 MJ/(m³ K). In displacements as large as classical thermal motion's, the cubic forces are 33% of the harmonic ones. The strongest bonds set that figure, which says little of a loosely held atom. Over all the modes, most of which carry little heat, the phonons' widths are on average 4.8% of their frequencies, and would be 2.6% without four-phonon scattering. Four-phonon collisions make 23% of the scattering of those that carry the heat.", "Half of the heat is carried by phonons below 67 cm⁻¹, and nine tenths below 148, in a spectrum that reaches 468 and whose widest gap runs from 244 to 273. Half is carried by free paths of over 11 nm, in modes that hold 3.5% of the heat capacity. Half is carried by phonons that are faster than 2.2 km/s, and half by those that live longer than 3.8 ps. These medians follow whichever modes still carry the heat, so more scattering can raise them.", "By frequency, in steps of 20 cm⁻¹ from zero, the shares of the heat are 8, 19, 16, 16, 13, 8, 8, 5 and 2%, with 5% above 180. By branch, counted from the lowest at each wavevector, the first 6 carry 34, 25, 10, 12, 6 and 4%, and the other 12 together 9%.", "These are the 8 modes with the largest shares of the heat on this mesh of 2,057 wavevectors, each with its number of equivalent wavevectors, its frequency, speed and lifetime, and their joint share: branch 1 at q = (1/11, 0, 0), ×4, 11 cm⁻¹, 1.8 km/s, 180 ps, 2.4%; branch 3 at q = (0, 0, 1/17), ×2, 31 cm⁻¹, 5.3 km/s, 28 ps, 1.5%; branch 3 at q = (1/11, 0, 1/17), ×8, 40 cm⁻¹, 4.8 km/s, 9.2 ps, 1.5%; branch 2 at q = (1/11, 1/11, 1/17), ×8, 27 cm⁻¹, 2.8 km/s, 29 ps, 1.4%; branch 2 at q = (1/11, 0, 1/17), ×8, 25 cm⁻¹, 3.4 km/s, 18 ps, 1.4%; branch 1 at q = (1/11, 0, 1/17), ×8, 17 cm⁻¹, 2.0 km/s, 47 ps, 1.3%; branch 2 at q = (1/11, 1/11, 0), ×4, 16 cm⁻¹, 1.9 km/s, 100 ps, 1.2%; branch 2 at q = (2/11, 1/11, 0), ×8, 28 cm⁻¹, 4.8 km/s, 9.1 ps, 1.1%. The modes nearest Γ also stand for the longer waves that the mesh misses, so their shares, and those of the lowest frequencies, depend on the mesh. The four-phonon rates are sampled at random, so the lifetime and share of a mode that is scattered mostly that way can be far off.", "It would be 36% higher without four-phonon scattering, the same with one isotope of each element, and 3% lower by relaxation times, which treat every collision as resisting the flow. Tunnelling between modes gives 5% of it, or 0.24 W/(m K), which is left out of the shares of the heat above. Our own correction for the longest sound waves, which phono3py's mesh samples poorly, gives 6% of the conductivity. In grains of 100 nm, whose walls scatter every phonon, it is 3.87 W/(m K), or 83% as much. Of the heat in those grains, tunnelling aside, half is carried below 77 cm⁻¹ and nine tenths below 155, and the lowest three branches carry 63%. With the bulk crystal's tunnelling, the conductivity within such a grain is 3.26 W/(m K) along a, 3.26 along b and 5.08 along c. Tunnelling isn't calculated again for the mean values without four-phonon scattering, with one isotope of each element and in grains, but is held at 0.24 W/(m K).", "By the fitted force constants, the lowest optical mode at Γ is 35 cm⁻¹, moving the atoms mostly perpendicular to c, with 100% of its kinetic energy on F; and the lowest mode of the waves that double the cell, at M, is 60 cm⁻¹, moving the atoms mostly perpendicular to c, with 84% of its kinetic energy on Pd and 16% on F. Under 40 cm⁻¹ the fit can be off by tens of cm⁻¹, and can hide a weak instability.", "At 600 K its phonons are strongly damped. Heat then also shifts their frequencies, which is left out, and can change the value by a third or more.", "A separate calculation of its harmonic spectrum, by frozen waves, found no imaginary mode at its own wavevectors.", "The remaining notes are on the crystal's structure and ground state.", "Without a U, the gap in r²SCAN of a compound with moments on an open d shell can be several times too narrow."]}, "run_times": {"this_property": ["Drawing of randomly displaced supercells: 1 s on 4 vCPUs (Intel Xeon).", "r²SCAN single point, 90 runs (spin-polarised): from 8 s (24 atoms, 18 k-points) to 31 s (30 atoms, 50 k-points) on 16 vCPUs (AMD EPYC), summing to 19 min.", "r²SCAN single point, 22 runs (18 atoms, spin-polarised): from 20 s to 29 s (both of those: 3×3×3 k-mesh) on 4 vCPUs (AMD EPYC), summing to 8.4 min.", "PBEsol+U single point, 2 runs (6 atoms, spin-polarised): 7 s (175 k-points) and 8 s (432 k-points) on 4 vCPUs (AMD EPYC).", "PBEsol+U relaxation (6 atoms, 175 k-points, spin-polarised, 4 steps): 11 s on 4 vCPUs (AMD EPYC).", "PBEsol+U single point with band energies, 2 runs (6 atoms, 432 k-points, spin-polarised): 11 s (bands at 22 k-points) and 18 s (bands at 113 k-points) on 4 vCPUs (AMD EPYC).", "PBEsol+U DFPT permittivity and Born charges with their ground state (6 atoms, 160 k-points, 640-point k-mesh for the field's response in a reduced basis, 1,400-point k-mesh for the sum of the electric susceptibility, spin-polarised): 2.8 min on 4 vCPUs (AMD EPYC).", "phono3py and FourPhonon, phonon Boltzmann transport with three-phonon scattering and randomly sampled four-phonon processes, after a fit of force constants to given forces (6 atoms, 2,057 three-phonon q-points): 3.8 min on 16 vCPUs (AMD EPYC).", "Together these used 6.9 vCPU-hours."]}}